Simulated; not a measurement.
{"formula": "La3Ir2Ga2", "space_group": "Pbcm", "property": "electric field gradients and quadrupole couplings", "method": {"name": "r²SCAN", "program": "dft", "known_error": "These runs use's own PAW data, which differ from the ground state's."}, "notes": ["The gradients are for atoms at rest. Vzz is the tensor's principal value of largest size. A coupling is the size of eQVzz/h, for the isotope's tabulated quadrupole moment Q (Stone, IAEA, INDC(NDS)-0833, 2021). A site's number counts its element's sites in the structure's order.", "Spin–orbit coupling is left out, which can move the gradients at and beside Ir. In our tests it moved some heavy elements' by next to nothing, and Bi's in Bi₂Se₃ by over half."], "caution": "Some of these results are doubtful; see the notes after them.", "values": {"sites": {"La1": {"Vzz_1e21_V_per_m2": 13.4, "asymmetry": 0.16, "isotope": "139La", "quadrupole_coupling_size_MHz": 66.5, "highest_NQR_line_MHz": 14.2}, "La2": {"Vzz_1e21_V_per_m2": 15.6, "asymmetry": 0.86, "isotope": "139La", "quadrupole_coupling_size_MHz": 77.7, "highest_NQR_line_MHz": 15.3}, "Ir": {"Vzz_1e21_V_per_m2": 39.7, "asymmetry": 0.26, "Vzz_axis": "at 86° to its shortest bond (to Ga)", "isotope": "191Ir", "quadrupole_coupling_size_MHz": 784, "highest_NQR_line_MHz": 396}, "Ga1": {"Vzz_1e21_V_per_m2": -5.64, "asymmetry": 0.25, "isotope": "69Ga", "quadrupole_coupling_size_MHz": 23.3, "highest_NQR_line_MHz": 11.8}, "Ga2": {"Vzz_1e21_V_per_m2": 5.14, "asymmetry": 0.56, "isotope": "69Ga", "quadrupole_coupling_size_MHz": 21.3, "highest_NQR_line_MHz": 11.2}}}, "structure": {"cell": {"a": 5.822, "b": 8.202, "c": 13.813}, "sites": [["La", "4d", 0.1266, 0.2418, 0.25], ["La", "8e", 0.3483, 0.6012, 0.0966], ["Ir", "8e", 0.1434, 0.5298, 0.5904], ["Ga", "4c", 0.1202, 0.25, 0], ["Ga", "4d", 0.3609, 0.896, 0.25]], "relaxed_in": "r²SCAN", "starting_structure": "a calculated one from the Alexandria database"}, "ground_state": {"method": "r²SCAN", "program": "dft", "energy_above_hull_meV_per_atom": 0, "magnetic_order": "none"}, "notes_on_the_results": {"notes": ["By Löwdin's projections in the DFT code, Ir's d orbitals hold 8.07 electrons, and dxy + dx²−y² − (dxz + dyz)/2 − dz² is −0.11, with z along the axis of Vzz. These counts move charge from anions to cations, so they compare only between sites with like neighbours, and to about 0.03 electron. A positive imbalance makes Vzz more positive, but uneven p orbitals, which aren't counted, often outweigh it.", "The gradient at Ir is less sure than the known error says.", "At La1, La2, Ga1 and Ga2, a coarser mesh of k-points may change the gradient by up to a quarter, or by 0.04 × 10²¹ V/m² where it is small.", "Where the asymmetry is near 1, Vzz's sign and axis say little."]}, "run_times": {"this_property": ["r²SCAN single point with electric field gradients (28 atoms, 150 k-points): 3.8 min on 4 vCPUs (Intel Xeon).", "r²SCAN single point with electric field gradients on a coarser k-mesh as a check (28 atoms, 105 k-points): 2.8 min on 4 vCPUs (Intel Xeon).", "r²SCAN single point (28 atoms, 140 k-points): 68 s on 16 vCPUs (Intel Xeon).", "Together these used 44 vCPU-minutes."]}}